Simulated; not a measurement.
{"formula": "AgZn2InTe4", "space_group": "I-42m", "property": "point defect", "of": {"defect": "Te vacancy"}, "method": {"name": "r²SCAN+rVV10 supercell at one k-point, searched from several starting structures in PBEsol, corrected for its size, and set against HSE06's band edges", "program": "VASP 6.6.1, with our DFT code for the band edges and the permittivity, and pydefect 0.10.1 for the correction", "known_error": "Seven anion vacancies' levels were 0.6 eV from measured ones on average; formation energies were 0.5 eV off for Schottky and Frenkel pairs, nearly all in halides, and a like calculation of neutral oxygen vacancies was 0.8 eV off."}, "notes": ["Charges from +2 to −2 were calculated, in a supercell of 48 atoms whose images lie 11.7 Å apart. There, at one mean-value k-point, away from Γ, VASP relaxed 13 defect structures with PBEsol, and then, with r²SCAN+rVV10, the best at each charge that the defect held. A relaxation stops, often at its first step in the second functional, once it is predicted to gain under 4 meV more in the first or 8 meV in the second, and that gain is counted. One that runs out of steps may have up to 50 meV left. The size correction (after Kumagai and Oba) uses a static permittivity of 11.1 to 11.4 by axis.", "The remaining notes are on the crystal's structure and ground state.", "r²SCAN+rVV10 puts Cu's and Ag's filled d levels too high, so such a compound's gap is typically 0.6 to 1.1 eV too narrow, and can close.", "With spin–orbit coupling a gap in r²SCAN+rVV10 is usually too narrow, so it needn't be nearer the real one than the gap without."], "caution": "Some of these results are doubtful; see the notes after them.", "structure": {"cell": {"a": 6.259, "c": 12.526}, "sites": [["Ag", "2a", 0, 0, 0], ["Zn", "4d", 0, 0.5, 0.25], ["In", "2b", 0, 0, 0.5], ["Te", "8i", 0.2472, 0.2472, 0.1335]], "relaxed_in": "r²SCAN+rVV10", "starting_structure": "a calculated one from the Materials Project"}, "values": {"host_band_gap_eV": 1.53, "stable_charges": [2, 0, -2], "transition_levels": [{"charges": "+2/0", "above_valence_band_eV": 0.21, "below_conduction_band_eV": 1.32}, {"charges": "0/-2", "above_valence_band_eV": 1.29, "below_conduction_band_eV": 0.24}], "formation_energy_with_fermi_level_at_valence_band_top_eV": {"+2": 1.54, "+1": 1.95, "0": 1.97, "-1": 3.4, "-2": 4.56}, "formation_energy_with_fermi_level_in_mid_gap_eV": 1.97, "growth_for_these_energies": {"favours_the_defect": "most", "chemical_potentials_from_elements_at_0_K_eV": {"Te": -0.36}, "in_equilibrium_with": ["the phases into which the crystal would decompose, in its place", "elemental Ag", "solid ZnTe from the Materials Project", "solid AgInTe₂ from the Materials Project", "solid ZnIn₂Te₄ from the Materials Project"]}, "opposite_growth": {"chemical_potentials_from_elements_at_0_K_eV": {"Te": 0.0}, "in_equilibrium_with": ["the phases into which the crystal would decompose, in its place", "elemental Te"], "adds_to_formation_energy_eV": 0.36}, "capture_of_a_carrier": {"charge_before": 2, "captures": "electron", "zero_phonon_line_eV": 1.13, "relaxation_energy_eV": 1.1, "mean_phonon_energy_meV": 7, "huang_rhys_factor": 151.3, "classical_barrier_to_nonradiative_capture_eV": 0.0, "emission_peak_if_radiative_eV": null, "emission_width_at_300_K_eV": null}}, "ground_state": {"method": "r²SCAN+rVV10", "program": "our DFT code", "energy_above_hull_meV_per_atom": 10, "magnetic_order": "none"}, "notes_on_the_results": {"notes": ["Aligned by the mean electrostatic potential, HSE06's valence-band top lies 0.26 eV below r²SCAN+rVV10's, and its conduction-band bottom 0.20 eV above r²SCAN+rVV10's, whose gap is 1.07 eV with the supercell's settings. These values leave out spin–orbit coupling, which narrows the ground state's gap by 0.24 eV. Unless it is said below, a deep level stays put while those edges move, so its depth changes by that edge's shift.", "The level (+2/0) takes more than one electron at once (negative U), and there the charge +1 lies 0.19 eV higher. The level (0/−2) takes more than one electron at once (negative U), and there the charge −1 lies 0.14 eV higher.", "At a charge of +2, its 2 nearest Zn (at first 2.65 Å away) move about 0.7 Å outwards, its nearest Ag (at first 2.75 Å away) moves about 0.5 Å outwards, and its nearest In (at first 2.79 Å away) moves about 0.7 Å outwards. At a charge of 0, one In atom nearby moves 1.1 Å towards the site, and then has 1 Ag at 2.81 Å and 3 Te at 2.98 to 3.09 Å. At a charge of −2, one Ag atom nearby moves 1.5 Å towards the site, and then has 2 Zn at 2.73 to 2.79 Å, 1 In at 2.75 Å and 1 Te at 3.07 Å.", "These energies put the crystal 10 meV per atom above its competing phases of other formulas, which is within the functional's error, so it is taken as level with them, which narrows the chemical potentials' range or fixes them.", "At a charge of +2 the defect can capture an electron from the conduction-band bottom, which frees 1.13 eV. The atoms then move, by 12.4 amu^½ Å in mass-weighted distance, and give 1.10 eV to phonons, so the emission peaks at 0.03 eV. Of that relaxation, 0.03 eV is the correction for the cell's size, mostly for the ions' polarisation beyond it. The motion and its forces are only those within the cell. By the forces that set off that motion, the phonons' mean energy is 7 meV, and so the Huang–Rhys factor is 151. That makes the band 0.21 eV wide at half its height in the cold, and 0.56 eV at 300 K. The two states' parabolas cross 0.00 eV up, which is the classical barrier to capture without light. Any error in HSE06's gap passes into these energies. This capture is at the level (+2/+1), 0.40 eV above the valence-band top and 1.13 eV below the conduction-band bottom. That isn't among the levels above, since the state at a charge of +1 misses being stable by 0.19 eV where it comes nearest. In that state, with one unpaired electron and 42% of the atoms' spin on one In, its 2 nearest Zn (at first 2.65 Å away) move about 0.65 Å outwards, its nearest Ag (at first 2.75 Å away) moves about 0.45 Å outwards, and its nearest In (at first 2.79 Å away) moves about 0.4 Å inwards. Stiff modes rule the phonons' mean energy, so the Huang–Rhys factor is a lower bound. By these energies so much of what the capture frees goes to phonons that it would hardly give light, so its peak and width are only for information. In our tests in GaN, this method's emission peaks were 0.15 to 0.9 eV too low.", "That near the valence-band top, and at so high a charge, (+2/0) may not lie in the gap at all, given the error of the correction for the cell's size. That near the conduction-band bottom, and at so high a charge, (0/−2) may not lie in the gap at all, given the error of the correction for the cell's size.", "The level (+2/0) lies inside r²SCAN's own valence band, and would leave the gap if it moved with that edge to HSE06's. Only the nearest neighbours are listed, so longer bonds may be left out."]}, "run_times": {"this_property": ["Our DFT code, r²SCAN single point, 2 runs (8 atoms): 7 s (36 k-points) and 28 s (147 k-points) on 4 vCPUs.", "Our DFT code, r²SCAN single point with band energies, 2 runs (8 atoms, 36 k-points): 11 s (bands at 10 k-points) and 14 s (bands at 39 k-points) on 4 vCPUs (Intel Xeon 6975P-C).", "Our DFT code, HSE06 single point with band energies (8 atoms, 75 k-points, bands at 3 k-points): 88 s on 16 vCPUs (AMD EPYC).", "Our DFT code, r²SCAN single point with band energies (8 atoms, 75 k-points, bands at 4 k-points): 11 s on 4 vCPUs (AMD EPYC).", "Our DFT code, r²SCAN DFPT Γ-point phonons, permittivity and Born charges with their ground state (8 atoms, 5×5×5 k-mesh, 7×7×7 k-mesh for the density and further k-points of its own for the field's response): 1.7 min on 16 vCPUs (AMD EPYC).", "pydefect, finite-size charge corrections, 16 runs: 1 to 4 s each on 4 vCPUs, summing to 35 s.", "Its runs, timed or not, include those on the perfect crystal, and any on an element, but not those behind its hull of competing phases."]}}